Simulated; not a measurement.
{"formula": "LaMgGa", "space_group": "P-62m", "property": "Bader charges", "method": {"name": "r²SCAN, with Bader's analysis of the density", "program": "our DFT code", "known_error": "In our tests on over 100 crystals, our DFT code's and VASP's mean charges of an element differed by 0.01 e in the median, and by about 0.3 e at most, in perchlorates, where our DFT code's match a calculation with all the electrons."}, "notes": ["Sites are numbered by element in the order of the structure's list, and are given only where an element's atoms differ by 0.05 e or more.", "A Bader charge is not an oxidation state: in a salt it's usually smaller, and in an alloy it also counts how the atoms share the space.", "Our own script averages the atoms' charges, and gives any maximum of the density on a bond between two like atoms of a non-metal or metalloid to those atoms.", "Electrons between the atoms, as in an electride, count as an atom's unless the density has a maximum there."], "structure": {"cell": {"a": 7.584, "c": 4.628}, "sites": [["La", "3f", 0.4236, 0, 0], ["Mg", "3g", 0.7591, 0, 0.5], ["Ga", "1a", 0, 0, 0], ["Ga", "2d", "1/3", "2/3", 0.5]], "relaxed_in": "r²SCAN", "starting_structure": "a measured one from the Crystallography Open Database"}, "values": {"mean_charges_e": {"La": 1.24, "Mg": 1.25, "Ga": -2.49}, "charges_of_unlike_sites_e": {"Ga1": -2.88, "Ga2": -2.3}, "mean_basin_volumes_Å3": {"La": 26.0, "Mg": 9.9, "Ga": 40.9}}, "ground_state": {"method": "r²SCAN", "program": "our DFT code", "energy_above_hull_meV_per_atom": 0, "magnetic_order": "none"}, "run_times": {"this_property": ["Our DFT code, r²SCAN single point with Bader charges (9 atoms, 539 k-points): 22 s on 4 vCPUs (AMD EPYC)."]}}